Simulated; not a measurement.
{"material": "amorphous Ti₀.₉Zr₀.₁O₂ on 4H-SiC", "family": "amorphous insulators on GaN and silicon carbide", "design": {"channel": "4H-SiC", "host": "Ti", "guest": "Zr", "share": 0.1, "nitrogen": 0}, "what": "one cell of amorphous Ti₀.₉Zr₀.₁O₂", "formula": "Ti31Zr3O68", "method": "Quenched from the melt with the learned potential PET-MAD, which also gave the vibrations, and relaxed with its cell in r²SCAN (our DFT code). The gap with vibrations is from one snapshot, so its difference from the gap at rest is noisy. A gap is at Γ. It passes over one filled level for every 20 anions, and up to as many empty ones that are spread over fewer than ten atoms. Our DFT code is version 0.2.0, and VASP is version 6.6.1, in our patched build r10. PET-MAD gives forces in two ways, as the gradient of its energy and by a quicker direct prediction, which needn't agree with it. This cell was quenched with the gradient, and the glasses in the method's own check against measurements with the direct forces. The optical permittivity is from r²SCAN in VASP.", "check_against_measurements": {"summary": "Barriers for holes were compared with 18 photoemission values from three groups, mostly of simple oxides on GaN. A change of insulator within one group's values was 0.63 eV off, against 1.03 eV for predicting no change, but among the metal oxides alone it was hardly better than predicting no change. Barriers for electrons failed the same check (1.6 eV off, no better than no change), and oxynitrides, the interface's own dipole and the other properties are unchecked.", "properties": {"barrier for holes": {"bar": "missed, with an error in a change of 0.63 eV, where 0.5 was allowed and predicting no change gives 1.03", "least_change_taken_as_resolved": "0.65 eV"}}, "failed": {"barrier for electrons": "an error in a change of 1.63 eV, against a bar of 0.50 and 1.60 for predicting no change"}}, "known_limit": "Against 12 measured cases on GaN and SiC, ten of this method's conduction edges were within about 0.8 eV, as often high as low. MgO's was about 3 eV too low, and that of an oxide of Al and Ti 1.5 eV too high. So a change in the barrier for electrons between insulators was no better than predicting none.", "caveats": ["By our own rule, a cell is partly crystallised if its cations' strongest Bragg peak is over half a perfect crystal's. Glassy ones have 0.15 to 0.4 of it, and some lie between.", "The hybrid's gaps of these glasses can miss those of real films by about 2 eV either way. Silica's is 9.9 eV against a measured 8.9 (Afanas'ev and Stesmans, 2000), and MgO's barriers on GaN are 2.3 eV for holes and 0.1 for electrons, against a measured 1.2 and 2.8 (Supardan and colleagues, 2019)."], "quench_ps": 13.8, "partly_crystallised": false, "density_g_cm3": 3.451, "optical_permittivity_zz": 4.661, "gap_ev": {"r2scan": 3.194, "hse06": 4.4, "dielectric_dependent_pbe0": 4.826, "dielectric_dependent_pbe0_with_vibrations": 4.56}, "cations": {"Ti": {"anions_around": 5.419, "median_bond_angstrom": 1.926}, "Zr": {"anions_around": 6.667, "median_bond_angstrom": 2.114}}, "largest_force_left_ev_angstrom": 0.048, "structure_from_learned_potential": {"lattice_angstrom": [[11.119, 0.0, 0.0], [0.0, 11.119, 0.0], [0.0, 0.0, 11.119]], "sites_fractional": [["O", 0.3083, 0.3593, 0.0603], ["O", 0.0569, 0.5634, 0.6442], ["O", 0.2077, 0.3047, 0.3937], ["O", 0.6129, 0.7326, 0.6095], ["Ti", 0.699, 0.3409, 0.055], ["O", 0.6874, 0.8522, 0.7752], ["O", 0.3584, 0.3455, 0.8085], ["O", 0.7195, 0.6758, 0.9254], ["O", 0.7612, 0.27, 0.613], ["Ti", 0.9836, 0.2627, 0.9082], ["Ti", 0.3323, 0.5031, 0.1524], ["Ti", 0.2681, 0.2765, 0.9307], ["O", 0.8357, 0.7624, 0.1263], ["O", 0.3804, 0.1508, 0.9199], ["Ti", 0.9849, 0.8128, 0.174], ["O", 0.7288, 0.0395, 0.9876], ["O", 0.1097, 0.3813, 0.8661], ["Ti", 0.6194, 0.6955, 0.7808], ["Zr", 0.0941, 0.5283, 0.0169], ["O", 0.7978, 0.1495, 0.4114], ["O", 0.3726, 0.8093, 0.0727], ["O", 0.825, 0.3325, 0.9284], ["O", 0.9544, 0.5803, 0.9139], ["O", 0.2304, 0.6922, 0.7784], ["Ti", 0.687, 0.267, 0.3304], ["O", 0.4051, 0.2962, 0.5312], ["Ti", 0.5119, 0.2613, 0.8195], ["Ti", 0.9378, 0.2646, 0.1675], ["O", 0.9961, 0.3145, 0.5432], ["O", 0.032, 0.925, 0.0681], ["O", 0.3805, 0.5589, 0.6069], ["O", 0.4435, 0.8689, 0.3179], ["O", 0.1842, 0.6059, 0.4479], ["O", 0.1052, 0.7969, 0.2971], ["Ti", 0.0668, 0.9233, 0.4247], ["Ti", 0.3799, 0.286, 0.3755], ["O", 0.4721, 0.6934, 0.8432], ["Ti", 0.7631, 0.871, 0.6183], ["Ti", 0.6227, 0.9641, 0.0961], ["Ti", 0.8133, 0.5157, 0.8802], ["Zr", 0.8908, 0.1432, 0.5994], ["O", 0.4125, 0.4322, 0.2963], ["Ti", 0.0606, 0.3929, 0.6818], ["O", 0.7737, 0.2347, 0.1704], ["O", 0.6173, 0.3753, 0.1995], ["Ti", 0.7861, 0.9878, 0.3739], ["Ti", 0.3834, 0.9897, 0.9817], ["Ti", 0.4473, 0.7481, 0.1993], ["Ti", 0.3351, 0.9963, 0.2623], ["O", 0.508, 0.5837, 0.1478], ["O", 0.704, 0.9955, 0.2373], ["O", 0.6047, 0.7947, 0.1288], ["O", 0.9832, 0.2143, 0.752], ["O", 0.6879, 0.543, 0.7544], ["O", 0.478, 0.0238, 0.1357], ["O", 0.5786, 0.1232, 0.7702], ["O", 0.6822, 0.4178, 0.4122], ["O", 0.8632, 0.7452, 0.6231], ["O", 0.1413, 0.167, 0.9533], ["O", 0.9309, 0.9232, 0.3075], ["O", 0.3815, 0.8026, 0.548], ["O", 0.2097, 0.3791, 0.6434], ["Ti", 0.5254, 0.7866, 0.4766], ["Ti", 0.7448, 0.4261, 0.6352], ["O", 0.5314, 0.6568, 0.3757], ["Ti", 0.3826, 0.4061, 0.6483], ["O", 0.2975, 0.8959, 0.8819], ["O", 0.5523, 0.3685, 0.6997], ["O", 0.6687, 0.9006, 0.4706], ["O", 0.0049, 0.3745, 0.0704], ["O", 0.2134, 0.9697, 0.3745], ["O", 0.2702, 0.591, 0.0036], ["O", 0.0564, 0.167, 0.2334], ["O", 0.5762, 0.3099, 0.9586], ["O", 0.9258, 0.36, 0.3154], ["O", 0.2508, 0.0196, 0.1141], ["O", 0.8768, 0.4361, 0.7351], ["O", 0.5488, 0.2158, 0.3625], ["O", 0.7343, 0.5825, 0.2583], ["O", 0.3489, 0.1455, 0.2999], ["Ti", 0.5736, 0.5135, 0.2923], ["Ti", 0.0641, 0.2491, 0.4039], ["O", 0.3095, 0.6558, 0.2426], ["O", 0.7945, 0.0284, 0.7129], ["O", 0.0463, 0.1005, 0.4789], ["O", 0.0514, 0.6637, 0.1296], ["Ti", 0.843, 0.5044, 0.3623], ["O", 0.536, 0.9441, 0.9326], ["Ti", 0.7129, 0.6693, 0.0932], ["Ti", 0.3237, 0.7312, 0.904], ["Zr", 0.2535, 0.6878, 0.5986], ["Ti", 0.0936, 0.0731, 0.0869], ["O", 0.8357, 0.5315, 0.5265], ["O", 0.174, 0.4872, 0.1995], ["O", 0.0839, 0.799, 0.5374], ["O", 0.9446, 0.1532, 0.034], ["Ti", 0.149, 0.6336, 0.295], ["O", 0.9649, 0.616, 0.3679], ["O", 0.8833, 0.9597, 0.5262], ["Ti", 0.9754, 0.6551, 0.5421], ["Ti", 0.6728, 0.0103, 0.8393], ["O", 0.7461, 0.4991, 0.0442]]}, "structure_after_r2scan": {"lattice_angstrom": [[11.091, 0.055, 0.01], [0.055, 11.136, 0.086], [0.01, 0.086, 11.088]], "sites_fractional": [["O", 0.3057, 0.3617, 0.0579], ["O", 0.0581, 0.5646, 0.6428], ["O", 0.208, 0.3063, 0.3928], ["O", 0.6095, 0.7347, 0.6102], ["Ti", 0.6991, 0.3414, 0.0572], ["O", 0.6851, 0.8525, 0.7751], ["O", 0.3601, 0.3474, 0.8084], ["O", 0.7191, 0.6767, 0.9256], ["O", 0.7635, 0.269, 0.6142], ["Ti", 0.985, 0.2623, 0.9072], ["Ti", 0.3343, 0.5032, 0.1517], ["Ti", 0.2683, 0.2764, 0.93], ["O", 0.835, 0.761, 0.1284], ["O", 0.3809, 0.1513, 0.9191], ["Ti", 0.9852, 0.8113, 0.1714], ["O", 0.7293, 0.0405, 0.9851], ["O", 0.1099, 0.3804, 0.8625], ["Ti", 0.6183, 0.696, 0.7807], ["Zr", 0.0968, 0.5279, 0.0157], ["O", 0.7992, 0.1493, 0.4111], ["O", 0.3733, 0.8119, 0.0716], ["O", 0.828, 0.3356, 0.9336], ["O", 0.9551, 0.5788, 0.914], ["O", 0.228, 0.6941, 0.7776], ["Ti", 0.6861, 0.2675, 0.331], ["O", 0.4048, 0.2918, 0.5328], ["Ti", 0.5134, 0.2615, 0.8195], ["Ti", 0.9402, 0.2653, 0.1685], ["O", 0.9973, 0.3141, 0.5445], ["O", 0.0326, 0.9244, 0.0646], ["O", 0.3828, 0.559, 0.608], ["O", 0.4439, 0.8678, 0.3177], ["O", 0.1909, 0.6013, 0.4454], ["O", 0.1033, 0.7949, 0.2958], ["Ti", 0.0644, 0.9221, 0.4224], ["Ti", 0.3799, 0.2846, 0.3764], ["O", 0.4705, 0.6951, 0.8433], ["Ti", 0.76, 0.8723, 0.6176], ["Ti", 0.6231, 0.9658, 0.0954], ["Ti", 0.813, 0.5172, 0.8815], ["Zr", 0.892, 0.141, 0.5994], ["O", 0.414, 0.4321, 0.297], ["Ti", 0.0601, 0.3946, 0.6809], ["O", 0.7755, 0.2357, 0.1726], ["O", 0.617, 0.376, 0.2014], ["Ti", 0.7862, 0.989, 0.3729], ["Ti", 0.3827, 0.989, 0.9818], ["Ti", 0.4488, 0.7481, 0.1984], ["Ti", 0.3354, 0.9974, 0.262], ["O", 0.5127, 0.5869, 0.1493], ["O", 0.7033, 0.9985, 0.2359], ["O", 0.606, 0.7968, 0.1299], ["O", 0.9814, 0.21, 0.7539], ["O", 0.6876, 0.5429, 0.7563], ["O", 0.4769, 0.025, 0.1342], ["O", 0.5773, 0.1235, 0.7678], ["O", 0.6806, 0.4171, 0.414], ["O", 0.8589, 0.7435, 0.6276], ["O", 0.1406, 0.168, 0.9541], ["O", 0.9318, 0.9264, 0.3037], ["O", 0.3771, 0.8014, 0.5463], ["O", 0.2106, 0.3824, 0.6423], ["Ti", 0.5221, 0.7881, 0.4757], ["Ti", 0.7427, 0.4242, 0.6377], ["O", 0.5312, 0.656, 0.3781], ["Ti", 0.3832, 0.4053, 0.6465], ["O", 0.2942, 0.8989, 0.8818], ["O", 0.5548, 0.3692, 0.6981], ["O", 0.667, 0.9028, 0.4702], ["O", 0.012, 0.3744, 0.0727], ["O", 0.2117, 0.9677, 0.3717], ["O", 0.2726, 0.5931, 0.0033], ["O", 0.0576, 0.1654, 0.2353], ["O", 0.5777, 0.3078, 0.9585], ["O", 0.9279, 0.3606, 0.317], ["O", 0.2504, 0.0209, 0.1144], ["O", 0.8771, 0.4351, 0.7362], ["O", 0.549, 0.2132, 0.3643], ["O", 0.7355, 0.5811, 0.2597], ["O", 0.3482, 0.1461, 0.2994], ["Ti", 0.5746, 0.5136, 0.2974], ["Ti", 0.065, 0.2489, 0.4053], ["O", 0.3107, 0.6555, 0.2392], ["O", 0.7924, 0.0257, 0.7085], ["O", 0.0457, 0.0994, 0.48], ["O", 0.0532, 0.6634, 0.1265], ["Ti", 0.8446, 0.5039, 0.3643], ["O", 0.5357, 0.9441, 0.9324], ["Ti", 0.7116, 0.6685, 0.0941], ["Ti", 0.3211, 0.7344, 0.9024], ["Zr", 0.2509, 0.6847, 0.5973], ["Ti", 0.0913, 0.0721, 0.088], ["O", 0.8332, 0.5304, 0.5281], ["O", 0.1772, 0.4872, 0.2002], ["O", 0.0817, 0.7947, 0.5345], ["O", 0.9439, 0.1544, 0.0371], ["Ti", 0.1514, 0.6323, 0.2946], ["O", 0.9644, 0.6165, 0.3711], ["O", 0.8839, 0.9558, 0.5233], ["Ti", 0.9691, 0.656, 0.5441], ["Ti", 0.672, 0.0096, 0.8378], ["O", 0.7445, 0.4996, 0.0454]]}, "run_times": ["r²SCAN and HSE06 on the channel's crystal in our DFT code (8 atoms): 8 s on 16 vCPUs (Intel Xeon).", "melt and quench of the insulator on the channel with PET-MAD, 10 runs (276 atoms): 709 to 1,585 s each on 16 vCPUs (AMD EPYC, Intel Xeon).", "r²SCAN relaxation of the stack in our DFT code, 10 runs (372 atoms): 201 to 613 s each on 16 vCPUs (AMD EPYC, Intel Xeon).", "melt, quench and vibrations of the glass with PET-MAD, on its energy's gradient, 6 runs (102 atoms): 3,658 to 3,861 s each on 4 vCPUs (AMD EPYC).", "r²SCAN relaxation of the glass in our DFT code, 6 runs (102 atoms): 208 to 464 s each on 16 vCPUs (AMD EPYC, Intel Xeon).", "levels of the glass in our DFT code, once with HSE06 and twice with dielectric-dependent PBE0, 6 runs (102 atoms): 257 to 1,268 s each on 16 vCPUs (AMD EPYC, Intel Xeon)."]}